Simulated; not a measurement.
{"formula": "SrCaAg2P2", "space_group": "P-3m1", "property": "Bader charges", "method": {"name": "r²SCAN, with Bader's analysis of the density", "program": "our DFT code", "known_error": "In our tests on over 100 crystals, our DFT code's and VASP's mean charges of an element differed by 0.01 e in the median, and by about 0.3 e at most, in perchlorates, where our DFT code's match a calculation with all the electrons."}, "notes": ["A Bader charge is not an oxidation state: in a salt it's usually smaller, and in an alloy it also counts how the atoms share the space.", "Our own script averages the atoms' charges, and gives any maximum of the density on a bond between two like atoms of a non-metal or metalloid to those atoms."], "structure": {"cell": {"a": 4.366, "c": 8.008}, "sites": [["Sr", "1a", 0, 0, 0], ["Ca", "1b", 0, 0, 0.5], ["Ag", "2d", "1/3", "2/3", 0.2678], ["P", "2d", "1/3", "2/3", 0.7399]], "relaxed_in": "r²SCAN", "starting_structure": "a calculated one from the Open Quantum Materials Database"}, "values": {"mean_charges_e": {"Sr": 1.45, "Ca": 1.46, "Ag": -0.21, "P": -1.24}, "mean_basin_volumes_Å3": {"Sr": 18.8, "Ca": 13.7, "Ag": 22.3, "P": 27.6}}, "ground_state": {"method": "r²SCAN", "program": "our DFT code", "energy_above_hull_meV_per_atom": 11, "magnetic_order": "none"}, "notes_on_the_results": {"notes": ["The remaining notes are on the crystal's structure and ground state.", "At its size, the gap in r²SCAN is typically 20 to 40% too narrow, by our tests, and can be under half the real one."]}, "run_times": {"this_property": ["Our DFT code, r²SCAN single point with Bader charges (6 atoms, 375 k-points): 8 s on 4 vCPUs (AMD EPYC)."]}}